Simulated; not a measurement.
{"formula": "Ca3MgMnO6", "space_group": "R-3c", "property": "lattice thermal conductivity", "of": {"temperature_K": 300}, "method": {"name": "the phonons' Boltzmann equation with three-phonon, four-phonon and isotope scattering but none by spins, and wave-like tunnelling between branches, on forces from r²SCAN+U", "program": "The DFT code, phono3py 4.13 and FourPhonon 1.3, with our own scripts for the force constants", "known_error": "In our test of r²SCAN near 300 K on 44 crystals that are bonded in three dimensions, it lay typically 13% above single crystals' measured values and 50% above polycrystals', and one in ten was off by a factor of 2. None of those was a metal or a magnet, or held hydrogen."}, "notes": ["Ca and Mg are ordered here on sites with like surroundings, over which a real sample may mix them at random. The conductivity is the ordered model's. Scattering by disorder is left out, so the disordered alloy's may be several times lower, above all where it mixes unlike masses.", "The conductivity is a mean over directions, for the perfect lattice as it is at 0 K, whether or not that survives to this temperature.", "The force constants were fitted to the forces in 64 randomly displaced supercells, with Born charges found by perturbation theory with PBEsol+U, on the crystal as relaxed in that, with a U of 3.9 eV on Mn.", "The forces are those of the antiferromagnetic state that was calculated, at 0 K. Heat that the spins carry is left out, and so is their scattering of phonons. That scattering would lower the lattice's part, above all where the spins are disordered. In our test at 300 K, MnF₂, MnO and MnTe, and NiO and Fe₂O₃ with a U, came out at 0.7 to 1.4 times their measured conductivities, but Cr₂O₃ at 3.4 times.", "The strongest bonds set the cubic forces' share, which says little of a loosely held atom.", "The carriers' medians are weighted by the heat that each mode carries, and that of the free path needn't be the product of the other two. These medians follow whichever modes still carry the heat, so more scattering can raise them.", "Branches are counted from the lowest at each wavevector.", "The phonons' mesh has 375 wavevectors, and a listed mode's share of the heat is that of all its equivalent wavevectors together. The modes nearest Γ also stand for the longer waves that the mesh misses, so their shares, and those of the lowest frequencies, depend on the mesh.", "Tunnelling between branches is in the conductivity, and is left out of the shares of the heat and of the medians.", "The heat capacity and the diffusivity too are the vibrations' alone.", "Wavevectors q are in the reciprocal axes of the conventional cell.", "The remaining notes are on the crystal's structure and ground state.", "In our tests on oxides, the gap in r²SCAN with a U missed measured ones by 0.5 eV on average, and was about as often too wide as too narrow.", "r²SCAN+U can choose the wrong magnetic order, or give one to a crystal that really has none."], "values": {"conductivity_W_per_m_K": 7.2, "conductivity_by_axis_W_per_m_K": {"a": 6.1, "b": 6.1, "c": 9.5}, "isotopically_pure_conductivity_W_per_m_K": 7.3, "conductivity_in_100_nm_grains_W_per_m_K": 5.5, "conductivity_by_axis_within_one_100_nm_grain_W_per_m_K": {"a": 4.6, "b": 4.6, "c": 7.3}, "frequency_below_which_heat_is_carried_in_100_nm_grains_cm-1": {"50%": 119, "90%": 309}, "percent_of_heat_by_the_lowest_three_branches_in_100_nm_grains": 62, "lattice_thermal_diffusivity_mm2_per_s": 2.6, "isochoric_heat_capacity_MJ_per_m3_K": 2.82, "heat_carriers": {"median_free_path_nm": 26, "median_speed_km_per_s": 4.3, "median_lifetime_ps": 4.9, "percent_of_heat_capacity_that_carries_half_the_heat": 1.0}, "frequency_below_which_heat_is_carried_cm-1": {"50%": 104, "90%": 269}, "percent_of_heat_by_frequency_cm-1": {"0 to 50": 11, "50 to 100": 37, "100 to 150": 26, "150 to 200": 10, "200 to 250": 5, "250 to 300": 3, "300 to 350": 2, "350 to 400": 2, "over 400": 4}, "percent_of_heat_by_branch": {"1": 19, "2": 24, "3": 27, "4": 4, "5": 3, "6": 1, "7 to 66": 21}, "modes_that_carry_the_most_heat": [{"branch": 3, "at": "q = (1/5, 0, 0)", "equivalent_wavevectors": 6, "frequency_cm-1": 65, "speed_km_per_s": 7.5, "lifetime_ps": 12, "percent_of_heat": 5.2}, {"branch": 3, "at": "q = (0, 0, 1/5)", "equivalent_wavevectors": 2, "frequency_cm-1": 57, "speed_km_per_s": 8.8, "lifetime_ps": 26, "percent_of_heat": 4.1}, {"branch": 3, "at": "q = (0, 1/5, 1/5)", "equivalent_wavevectors": 6, "frequency_cm-1": 80, "speed_km_per_s": 7.4, "lifetime_ps": 8.2, "percent_of_heat": 2.8}, {"branch": 3, "at": "q = (1/5, 0, 1/5)", "equivalent_wavevectors": 6, "frequency_cm-1": 82, "speed_km_per_s": 7.4, "lifetime_ps": 8.0, "percent_of_heat": 2.7}, {"branch": 2, "at": "q = (1/5, 0, 0)", "equivalent_wavevectors": 6, "frequency_cm-1": 37, "speed_km_per_s": 4.4, "lifetime_ps": 18, "percent_of_heat": 2.7}, {"branch": 2, "at": "q = (1/5, 0, 1/5)", "equivalent_wavevectors": 6, "frequency_cm-1": 54, "speed_km_per_s": 5.1, "lifetime_ps": 16, "percent_of_heat": 2.7}, {"branch": 1, "at": "q = (1/5, 0, 0)", "equivalent_wavevectors": 6, "frequency_cm-1": 37, "speed_km_per_s": 4.3, "lifetime_ps": 18, "percent_of_heat": 2.6}, {"branch": 2, "at": "q = (0, 1/5, 1/5)", "equivalent_wavevectors": 6, "frequency_cm-1": 55, "speed_km_per_s": 5.0, "lifetime_ps": 15, "percent_of_heat": 2.4}], "heat_capacity_weighted_anharmonic_linewidth_percent_of_frequency": 1.7, "cubic_forces_at_classical_thermal_displacements_percent_of_harmonic": 13, "four_phonon_percent_of_heat_carrying_phonons_scattering": 7, "tunnelling_percent_of_conductivity": 10}, "structure": {"cell": {"a": 9.13, "c": 10.518}, "sites": [["Ca", "18e", 0.3632, 0, 0.25], ["Mg", "6a", 0, 0, 0.25], ["Mn", "6b", 0, 0, 0], ["O", "36f", 0.025, 0.1774, 0.3905]], "relaxed_in": "r²SCAN+U (U = 1.7 eV on Mn)", "starting_structure": "a guess, made by putting other elements into another crystal's structure, and relaxing or resizing it with learned potentials"}, "ground_state": {"method": "r²SCAN+U", "program": "dft", "energy_above_hull_meV_per_atom": 0, "magnetic_order": "antiferromagnetic"}, "notes_on_the_results": {"notes": ["The conductivity would be 7% higher without four-phonon scattering, and 1% higher in the relaxation-time approximation.", "Our own correction for the longest sound waves, which phono3py's mesh samples poorly, gives 12% of the conductivity.", "The grains' walls are taken to scatter every phonon. The conductivity in grains includes 0.72 W/(m K) of tunnelling, which was calculated again with the walls' scattering added to the modes' widths. The values by axis within one grain include tunnelling.", "Tunnelling isn't calculated again for the mean values without four-phonon scattering and with one isotope of each element, but is held at 0.71 W/(m K).", "By the fitted force constants, the lowest optical mode at Γ is 176 cm⁻¹, moving the atoms mostly perpendicular to c, with 52% of its kinetic energy on Ca, 26% on Mg and 22% on O; and the lowest mode of the waves that double the cell, at q = (1/2, 0, 1/2), is 107 cm⁻¹, moving the atoms mostly perpendicular to c, with 41% of its kinetic energy on Ca, 33% on O, 16% on Mn and 10% on Mg. A mode can be low because its atoms are heavy, so these shares needn't show which atom is held most loosely.", "A separate calculation of its harmonic spectrum, by frozen waves, found no imaginary mode at its own wavevectors."]}, "run_times": {"this_property": ["Drawing of randomly displaced supercells: 2 s on 4 vCPUs (AMD EPYC).", "r²SCAN+U single point, 68 runs (spin-polarised): from 12 s (66 atoms, 2×2×2 k-mesh) to 65 s (110 atoms, 2×2×2 k-mesh) on 16 vCPUs (AMD EPYC), summing to 28 min.", "PBEsol+U single point (22 atoms, 54 k-points, spin-polarised): 16 s on 4 vCPUs (AMD EPYC).", "PBEsol+U single point (22 atoms, 160 k-points, spin-polarised): 12 s on 16 vCPUs (AMD EPYC).", "PBEsol+U relaxation (22 atoms, 54 k-points, spin-polarised, 5 steps): 10 s on 16 vCPUs (AMD EPYC).", "PBEsol+U single point with band energies, 3 runs (22 atoms, 160 k-points, spin-polarised): from 12 s (bands at 19 k-points) to 17 s (bands at 46 k-points) on 16 vCPUs (AMD EPYC), summing to 44 s.", "PBEsol+U DFPT permittivity and Born charges with their ground state (22 atoms, 54 k-points, further k-points of its own for the field's response, spin-polarised): 37 s on 16 vCPUs (AMD EPYC).", "phono3py and FourPhonon, phonon Boltzmann transport with three-phonon scattering and randomly sampled four-phonon processes, after a fit of force constants to given forces (22 atoms, 375 three-phonon q-points): 4.1 min on 16 vCPUs (AMD EPYC).", "Together these used 8.9 vCPU-hours."]}}